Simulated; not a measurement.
{"formula": "BaSiO3", "space_group": "R-3m", "property": "point defect", "of": {"defect": "K on Ba's site", "site": ["Ba", "6c", 0, 0, 0.2135]}, "method": {"name": "DD-RSH-CAM supercell at one k-point, with the atoms held where r²SCAN left them after a search in PBEsol, and corrected for its size", "program": "VASP 6.6.1, with our DFT code for the band gap and the permittivities, and pydefect 0.10.1 for the correction", "known_error": "Four deep acceptors' levels were 0.4 to 1.2 eV deeper than measured."}, "notes": ["Charges from +1 to −1 were calculated, in a supercell of 90 atoms whose images lie 10.8 Å apart. There, at one mean-value k-point, away from Γ, VASP relaxed nine defect structures with PBEsol, and then, with r²SCAN, the best at each charge that the defect held. A relaxation stops, often at its first step in the second functional, once it is predicted to gain under 4 meV more in the first or 8 meV in the second, and that gain is counted. One that runs out of steps may have up to 50 meV left. The size correction (after Kumagai and Oba) uses a static permittivity of 17 to 27 by axis. Of two sites it is on the one that is lowest at a charge of −1, by 0.02 eV in PBEsol. Its other charges were started only there, and on another site its levels may differ.", "This K has no valence electron left to give once the defect's charge is −1, so at +1 the further holes are on the host's atoms. Only the nearest neighbours are listed, so longer bonds may be left out.", "The remaining notes are on the crystal's structure and ground state.", "A real form can lie above another if it is made at high pressure or temperature. DFT can also misrank two forms, as r²SCAN puts rutile above anatase, and hcp Co above bcc.", "The gap in r²SCAN is typically 20 to 30% too narrow, by our tests."], "caution": "Some of these results are doubtful; see the notes after them.", "structure": {"cell": {"a": 5.552, "c": 19.967}, "sites": [["Ba", "3a", 0, 0, 0], ["Ba", "6c", 0, 0, 0.2135], ["Si", "3b", 0, 0, 0.5], ["Si", "6c", 0, 0, 0.3806], ["O", "9e", 0.5, 0, 0], ["O", "18h", 0.1413, 0.8587, 0.5583]], "relaxed_in": "r²SCAN", "starting_structure": "a calculated one from the Materials Project"}, "values": {"host_band_gap_eV": 6.88, "stable_charges": [1, 0, -1], "further_charges_may_be_stable": true, "transition_levels": [{"charges": "+1/0", "above_valence_band_eV": 0.81, "below_conduction_band_eV": 6.07}, {"charges": "0/-1", "above_valence_band_eV": 1.55, "below_conduction_band_eV": 5.33}]}, "ground_state": {"method": "r²SCAN", "program": "our DFT code", "energy_above_hull_meV_per_atom": 256, "magnetic_order": "none"}, "notes_on_the_results": {"notes": ["VASP then ran DD-RSH-CAM on three of the defect's structures and on the perfect cell, with the atoms held. Those are the states that were stable in r²SCAN or might become so, and the hybrid hasn't tested any other charge. The valence-band top is the perfect cell's highest level, moved by r²SCAN's step from its k-point to the true top, and the gap of 6.9 eV is DD-RSH-CAM's by our DFT code. DD-RSH-CAM's share of exact exchange falls from 100% at short range to 27% at long range, which is the inverse of the crystal's electronic permittivity, and is half way between at 0.3 Å.", "As the Fermi level rises through the gap, the defect's charge goes from +1 to 0, then −1. (+1/0) lies 0.81 eV above the valence-band top and 6.07 eV below the conduction-band bottom. (0/−1) lies 1.55 eV above the valence-band top and 5.33 eV below the conduction-band bottom.", "Counting from the valence-band top, the study from r²SCAN's energies, in HSE06's gap of 5.3 eV, has (0/−1) at 0.91 eV. That puts (0/−1) 4.40 eV below HSE06's conduction-band bottom. That study's energy at a charge of 0 isn't plain r²SCAN's, whose self-interaction tends to spread a carrier. The trapped hole's energy is taken from its orbital, as calculated in the same structure without that carrier.", "At a charge of −1, it has 12 O at 2.80 to 2.90 Å and 4 Si at 3.32 Å, where Ba had 12 O at 2.80 to 2.88 Å and 4 Si at 3.34 Å. At a charge of 0, with one unpaired electron and 94% of the atoms' spin on two O, it has 12 O at 2.77 to 2.93 Å and 4 Si at 3.29 to 3.34 Å, where Ba had 12 O at 2.80 to 2.88 Å and 4 Si at 3.34 Å. At a charge of +1, it has 12 O at 2.79 to 3.00 Å and 4 Si at 3.29 to 3.38 Å, where Ba had 12 O at 2.80 to 2.88 Å and 4 Si at 3.34 Å, and two O have formed a bond of 1.55 Å.", "At a charge of +1, DD-RSH-CAM leaves a force of 0.9 eV/Å, net of any in the perfect cell, on an atom, so that state might gain up to some tenths of an eV by relaxing. With self-interaction taken out, the study in r²SCAN traps a hole 0.91 eV from the valence-band top, at a charge of 0. Methods can differ by half an eV or more on such a carrier, even on one structure.", "No starting structure put a second hole into the first one's distortion, so a state with two may lie lower than any here, which would deepen its level or add one.", "In the study in r²SCAN, the last hole at a charge of +1 is bound hardly more deeply, if at all, than one that traps itself in the perfect crystal, which gains 0.56 eV with its self-interaction avoided. So it may belong or pass to the host, and that charge may not be stable. In our tests on nine oxides of Zn, Cd or main-group metals, DD-RSH-CAM's gap was always wider than the measured one, by 0.7 eV on average. So this gap may be too wide, and levels may lie nearer one edge or both than is given.", "The remaining notes are on the crystal's structure and ground state.", "The crystal lies 256 meV per atom above another structure of this formula, one from the Materials Project in space group C2/c."]}, "run_times": {"this_property": ["Our DFT code, r²SCAN DFPT permittivity and Born charges with their ground state (15 atoms, 4×4×4 k-mesh, further k-points of its own for the field's response): 9 s on 16 vCPUs (AMD EPYC).", "Our DFT code, RPA@r²SCAN dielectric matrix at one q-point with its ground state (15 atoms, 4 k-points, 741 empty bands, 150 eV screening cutoff): 12 s on 16 vCPUs (AMD EPYC).", "Our DFT code, DD-RSH-CAM single point (15 atoms, 36 k-points): 19 s on 16 vCPUs (AMD EPYC).", "Our DFT code, DD-RSH-CAM's screened stand-in single point with band energies (15 atoms, 36 k-points, bands at 1 k-point): 31 s on 16 vCPUs (AMD EPYC).", "Our DFT code, r²SCAN single point (15 atoms, 4×4×4 k-mesh): 9 s on 4 vCPUs (AMD EPYC).", "Our DFT code, HSE06 single point with band energies (15 atoms, 36 k-points, bands at 1 k-point): 25 s on 16 vCPUs (AMD EPYC).", "Our DFT code, r²SCAN single point with band energies (15 atoms, 128 k-points, bands at 4 k-points): 8 s on 4 vCPUs (AMD EPYC).", "Our DFT code, r²SCAN DFPT Γ-point phonons, permittivity and Born charges with their ground state (15 atoms, 4×4×4 k-mesh, further k-points of its own for the field's response): 27 s on 16 vCPUs (AMD EPYC).", "pydefect, finite-size charge corrections, 15 runs: 2 to 4 s each on 4 vCPUs, summing to 40 s.", "Its runs, timed or not, include those on the perfect crystal, and the semilocal search for the defect's structures."]}}